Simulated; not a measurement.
{"formula": "NdDyS3", "space_group": "Pnma", "property": "refractive index and optical absorption", "method": {"name": "r²SCAN by independent particles, moved to HSE06's gap, without excitons, local fields, phonons or spin–orbit coupling", "program": "our DFT code", "known_error": "We have no test with 4f electrons held in the core, and in our tests on 54 other crystals with direct gaps over 1.2 eV, it missed the refractive index measured below the gap by 3% on average."}, "notes": ["The 4f electrons of Nd and Dy are held in the core, so every transition from or to them is missing, and the real crystal can absorb light below these onsets.", "The onsets share the error of HSE06's gap. In our tests on six semiconductors with 4f electrons in the core, HSE06's gap was narrower than the measured one, mostly an edge of absorption, by 0.35 eV on average and by up to 0.6.", "The remaining notes are on the crystal's structure and ground state.", "Nd and Dy are calculated as trivalent, with their 4f electrons held in the core, so those moments and levels are left out. Their PAW files are pslibrary's, regenerated with an added f projector that was set by agreement with VASP."], "caution": "Some of these results are doubtful; see the notes after them.", "values": {"refractive_index_at_long_wavelengths": 2.63, "electronic_permittivity": 6.94, "refractive_index_at_589_nm": 2.85, "refractive_index_at_589_nm_by_polarisation": {"along a": 2.82, "along b": 2.86, "along c": 2.86}, "birefringence_at_long_wavelengths": 0.042, "birefringence_at_589_nm": 0.037, "abbe_number": null, "onset_of_direct_absorption_at_1_per_μm_eV": 2.02, "onset_above_band_gap_eV": 0.53, "onset_of_direct_absorption_at_10_per_μm_eV": 3.03, "direct_absorption_at_589_nm_per_μm": 0.95, "efficiency_of_an_ideal_solar_cell_0.5_μm_thick_by_direct_absorption_percent": 13.2}, "structure": {"cell": {"a": 7.4, "b": 3.987, "c": 15.384}, "sites": [["Nd", "4c", 0.1432, 0.25, 0.2012], ["Dy", "4c", 0.2688, 0.25, 0.9567], ["S", "4c", 0.0118, 0.25, 0.395], ["S", "4c", 0.1496, 0.25, 0.7845], ["S", "4c", 0.3744, 0.25, 0.5622]], "relaxed_in": "r²SCAN", "starting_structure": "a calculated one from the Alexandria database"}, "ground_state": {"method": "r²SCAN", "program": "our DFT code", "energy_above_hull_meV_per_atom": 0, "magnetic_order_without_4f_moments": "none"}, "notes_on_the_results": {"notes": ["Every transition is moved up by 0.45 eV, which makes the least direct gap 1.50 eV, as in HSE06. That is also its band gap.", "The transition across r²SCAN's least direct gap, at Γ, is forbidden or nearly so: its Kane energy 2|p|²/m is under 0.01 eV. The first transition at that point whose mean Kane energy is 1 eV or more lies 0.93 eV higher.", "Direct absorption that is under 1 per μm, but can still matter in a thick piece, begins at the least direct gap of 1.50 eV.", "Some polarisation reaches 1 per μm at 1.95 eV, and at 2.53 eV all of them do, a spread of 0.57 eV. By axis, it is first reached at 2.05 eV along a, 2.53 eV along b and 1.95 eV along c. In between, the strongest absorption falls back to 1.5 per μm, at 2.30 eV.", "Up to 8 eV, the mean ε₂, smoothed by 0.1 eV, has a peak of 11 at 6.0 eV.", "Light of 589 nm lies above the direct gap, so the index there is the real part of a complex one, which we haven't tested and which can change fast with the wavelength. The mean index rises by 0.1718 from 656 to 486 nm, for an Abbe number of 10.8, which doesn't count, since the crystal absorbs at or near those wavelengths.", "Sunlight (AM1.5G) offers 29.1 mA/cm² above the band gap of 1.50 eV, of which a film 500 nm thick on a mirror, with no reflection at its front, absorbs 12.2. With only the radiative loss of a perfect absorber with that gap, a film's efficiency would be 13.2%.", "The remaining notes are on the crystal's structure and ground state.", "At its size, the gap in r²SCAN is typically 20 to 40% too narrow, by our tests, and can be under half the real one."]}, "run_times": {"this_property": ["Our DFT code, HSE06 single point with band energies (20 atoms, 32 k-points, bands at 3 k-points): 3.0 min on 32 vCPUs (Intel Xeon).", "Our DFT code, r²SCAN single point with independent-particle optics (20 atoms, 36 k-points, 18-point k-mesh for the optics, 205 bands, k·p interpolation between the k-points): 3.3 min on 4 vCPUs (Intel Xeon).", "Our DFT code, r²SCAN single point with independent-particle optics (20 atoms, 36 k-points, 1 k-point for the optics, 69 empty bands): 45 s on 4 vCPUs (Intel Xeon).", "Together these used 1.9 vCPU-hours."]}}